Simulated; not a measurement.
{"formula": "BiIn2SnSe4", "space_group": "P2/m", "property": "plasma frequency and Fermi velocity", "method": {"name": "r²SCAN+rVV10", "program": "The DFT code and BoltzTraP2 26.3.1", "known_error": "In our tests on 28 metals, its plasma frequencies missed the measured ones by 13% in the median and were mostly too high, most of all in the magnets Fe and FeSn, at 1.7 and 2.6 times the measured."}, "notes": ["BoltzTraP2 interpolated the bands from 732 irreducible k-points. The sums over the Fermi surface are at 300 K, without spin–orbit coupling. The plasma frequency is Drude's, unscreened. All electrons are taken to have one mean free path λ, which isn't calculated. Correlations that make electrons heavier are left out."], "values": {"plasma_frequency_eV": 3.71, "rms_fermi_velocity_1e5_m_per_s": 6.45, "resistivity_times_mean_free_path_1e-16_ohm_m2": 23.9, "lowest_plasma_frequency_eV": 3.44, "highest_plasma_frequency_eV": 3.85, "resistivity_times_mean_free_path_along_best_axis_1e-16_ohm_m2": 22.3, "resistivity_times_mean_free_path_along_worst_axis_1e-16_ohm_m2": 28.0}, "structure": {"cell": {"a": 7.31, "b": 4.206, "c": 7.362, "beta": 109.23}, "sites": [["Bi", "1a", 0, 0, 0], ["In", "1f", 0, 0.5, 0.5], ["In", "1g", 0.5, 0, 0.5], ["Sn", "1e", 0.5, 0.5, 0], ["Se", "2m", 0.2492, 0, 0.7518], ["Se", "2n", 0.2471, 0.5, 0.2464]], "relaxed_in": "r²SCAN+rVV10", "starting_structure": "a calculated one from the Alexandria database"}, "ground_state": {"method": "r²SCAN+rVV10", "program": "dft", "energy_above_hull_meV_per_atom": 98, "magnetic_order": "none"}, "notes_on_the_results": {"notes": ["The plasma frequency is 3.85 eV at 10° from [101], 3.83 along b and 3.44 at 9° from [10−1], with a root mean square of 3.71. On their own k-mesh, these sums have 0.34 states per eV and atom at the Fermi level.", "The resistivity times λ is 28.0 × 10⁻¹⁶ Ω m² at 8° from [10−1] and 22.3 across that direction, with a harmonic mean of 23.9."]}, "run_times": {"this_property": ["r²SCAN+rVV10 single point with band energies, 5 runs (8 atoms, 240 k-points): from 12 s (bands at 104 k-points) to 19 s (bands at 732 k-points) on 16 vCPUs (AMD EPYC), summing to 76 s.", "BoltzTraP2, band interpolation and Boltzmann transport, 3 runs (8 atoms): from 3 s (2 bands, 104 irreducible k-points) to 5 s (3 bands, 732 irreducible k-points) on 4 vCPUs (AMD EPYC), summing to 12 s.", "Together these used 21 vCPU-minutes."]}}